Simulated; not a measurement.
{"subject": "Diffusion of B along the Σ9 (114)[1-10] symmetric tilt boundary of Ir (fcc)", "series": ["Solutes and the host's own atoms diffusing along the Σ9 (114)[1-10] symmetric tilt boundary of Ir (fcc), in which the moving element changes", "Diffusion of B along grain boundaries of Ir (fcc), in which the boundary changes", "Diffusion of B along the Σ9 (114)[1-10] symmetric tilt boundary of metals, in which the host changes"], "method": "Plane-wave PAW r²SCAN, at a cutoff of 570 eV, with no spin–orbit coupling, zero-point energy, tunnelling or entropy. The periodic cell has 200 sites and one defect, 10.9 Å from its images. Its size is fixed, as are the atoms at its second boundary, 11.6 Å away. The perfect crystal's cell has 108 sites, and meshes that are about as dense. A learned potential proposed the defect's forms and the hops between them, some of several atoms at once, within about 4.5 Å of the boundary. An optimiser of ours then relaxed on r²SCAN's forces the forms that might be lowest, and the forms and saddles of the lowest routes, aiming at 0.03 eV/Å, on 4 k-points and with a Gaussian smearing of 0.25 eV. Those runs had no spin. Hops in which atoms pass from site to site in a ring round the cell were left out. Each relaxed hop was traced from end to end, in steps that move no atom by more than about 1 Å, so a short one may have no points but its ends and its top. No frequencies were calculated. Each energy is a single point on 21 k-points, with a search for lower electronic states, extrapolated from a smearing of 0.15 eV. There the program solves a few k-points and interpolates to the rest, and the search's trials take a coarser mesh. The other methods are such single points on r²SCAN's deciding structures, on 21 k-points, scaled to their own volume of Ir: PBEsol (330 eV, lengths × 0.9959) and RPBE (330 eV, lengths × 1.011). Lengths, charges and moments are r²SCAN's. A route is a chain of hops that carries B on without end, at least partly along the named direction, and its migration barrier is its highest point over that defect's lowest form. Each activation energy counts from the lowest state in its own cell, so where the boundary binds the mover it can have a higher one than the crystal and still carry more. An activation energy adds the cost of forming that defect from the lowest state of B in the same cell, with the host's atoms taken from or given to the perfect crystal. B was made to travel only as an interstitial.", "known_errors": "In random cases without a gap, a second search, twice as hard and on another potential, changed the easiest direction's value by 0.03 eV on average (2% of the mean value), and by over 0.1 eV in 4 of 32, and the other direction's by 0.02 eV on average (1% of the mean value), and by over 0.1 eV in 3 of 32. In tests, mostly of metals' grain boundaries, a new search in a cell of about twice the area changed the easiest direction's value by 0.15 eV on average (8% of the mean value), and by over 0.1 eV in 7 of 12, and the other direction's by 0.13 eV on average (6% of the mean value), and by over 0.1 eV in 3 of 11. One ordered boundary or interface at 0 K isn't a real one, which is more disordered and has many routes.", "lab_check": "This sort missed its lab check, of activation energies in metals. Differences between guests in one metal were off by 0.41 eV, or 148% of their measured size. Differences between metals' self-diffusion were off by 0.50 eV, or 54% of their measured size. Most guests' measurements are of the triple product, which includes segregation, and were compared with the route's top over the guest in the perfect crystal. The median of three of our higher-energy boundaries stood for a polycrystal. Each was taken in its easiest direction, though a real polycrystal needs the harder ones too.", "clean_boundary": {"method": "r²SCAN", "crystal": "fcc", "sigma": 9, "disorientation_deg": 38.94, "energy_J_m2": 1.63, "excess_volume_A": 0.31, "work_of_separation_J_m2": 4.76, "roomiest_hole_radius_A": 2.07, "roomiest_hole_radius_in_the_bulk_A": 1.92, "repeat_in_coincidence_cells": 1, "found_by": "A search of 18,417 trials on interatomic potentials, ranked by the learned PET-MAD, varied the grains' slide, the boundary's number of atoms and its repeat, at the crystal's composition. r²SCAN relaxed the lowest candidates, and this is the lowest of those that ended soundly, or the simplest that ties with it. Another form lies within 3% of its energy."}, "in_the_perfect_crystal": [{"defect": "B on a site", "searched": {"PET-MAD": {"starts": 5, "forms": 1}, "r²SCAN": {"forms": 1}}, "forms": [{"form": "A", "B": {"neighbours_A": {"Ir": [2.04, 2.04, 2.04, 2.05, 2.47]}, "next_atom_beyond_those_A": 3.06, "Voronoi_volume_A3": 12.5, "from_the_nearest_Ir_site_A": 1.39, "Bader_charge_e": 0.48}, "over_the_lowest_form_eV": {"r²SCAN": 0.0}}], "lowest_form_over_the_lowest_state_of_B_here_eV": {"r²SCAN": 0.61, "PBEsol": 0.79, "RPBE": 0.68}}, {"defect": "B as an interstitial", "searched": {"PET-MAD": {"starts": 23, "forms": 2, "paths": 8}, "r²SCAN": {"forms": 2, "paths": 1}}, "forms": [{"form": "A", "B": {"neighbours_A": {"Ir": [2.05, 2.05, 2.05, 2.05, 2.05, 2.05]}, "next_atom_beyond_those_A": 3.36, "Voronoi_volume_A3": 8.7, "Bader_charge_e": 0.39}, "over_the_lowest_form_eV": {"r²SCAN": 0.0}}, {"form": "B", "B": {"neighbours_A": {"Ir": [1.92, 1.93, 1.93, 1.93]}, "next_atom_beyond_those_A": 3.2, "Voronoi_volume_A3": 10.5, "Bader_charge_e": 1.04}, "over_the_lowest_form_eV": {"r²SCAN": 2.33}}], "lowest_form_over_the_lowest_state_of_B_here_eV": {"r²SCAN": 0.0, "PBEsol": 0.0, "RPBE": 0.0}, "main_hops": [{"hop": 1, "between_forms": ["A", "B"], "atoms_that_move_A": [["B", 1.66]], "B_at_the_top": {"neighbours_A": {"Ir": [1.89, 1.89, 1.89, 2.1]}, "next_atom_beyond_those_A": 2.86, "Voronoi_volume_A3": 10.2, "Bader_charge_e": 1.07}, "top_over_its_two_ends_eV": {"r²SCAN": [2.4, 0.07]}, "top_over_the_lowest_form_eV": {"r²SCAN": 2.4}}], "lowest_route_in_any_direction": {"hops_in_a_repeat": 2, "repeat_A": 2.72, "highest_hop": 1, "migration_barrier_eV": {"r²SCAN": 2.4, "PBEsol": 2.5, "RPBE": 2.26}}}], "at_the_boundary": [{"defect": "B on a site", "searched": {"PET-MAD": {"starts": 35, "forms": 22}, "r²SCAN": {"forms": 2}}, "forms": [{"form": "A", "B": {"height_A": 0.66, "neighbours_A": {"Ir": [2.21, 2.22, 2.22, 2.22, 2.29, 2.29]}, "next_atom_beyond_those_A": 2.99, "Voronoi_volume_A3": 12.6, "from_the_nearest_Ir_site_A": 1.57, "Bader_charge_e": 0.29}, "over_the_lowest_form_eV": {"r²SCAN": 0.0}}], "lowest_form_over_the_lowest_state_of_B_here_eV": {"r²SCAN": 0.66, "PBEsol": 0.81, "RPBE": 0.71}}, {"defect": "B as an interstitial", "searched": {"PET-MAD": {"starts": 116, "forms": 35, "paths": 168}, "r²SCAN": {"forms": 8, "paths": 8, "further_tops_looked_at": 1}}, "forms": [{"form": "A", "B": {"height_A": 0.67, "neighbours_A": {"Ir": [2.07, 2.1, 2.1, 2.18, 2.18]}, "next_atom_beyond_those_A": 2.53, "Voronoi_volume_A3": 10.2, "Bader_charge_e": 0.41}, "over_the_lowest_form_eV": {"r²SCAN": 0.0}}, {"form": "B", "B": {"height_A": 2.11, "neighbours_A": {"Ir": [2.11, 2.11, 2.12, 2.12, 2.2, 2.2]}, "next_atom_beyond_those_A": 2.56, "Voronoi_volume_A3": 9.4, "Bader_charge_e": 0.33}, "over_the_lowest_form_eV": {"r²SCAN": 0.27}}, {"form": "C", "B": {"height_A": 0.87, "neighbours_A": {"Ir": [2.07, 2.09, 2.09, 2.11, 2.11, 2.42]}, "next_atom_beyond_those_A": 3.08, "Voronoi_volume_A3": 10.1, "Bader_charge_e": 0.38}, "over_the_lowest_form_eV": {"r²SCAN": 0.3}}, {"form": "D", "B": {"height_A": 0.54, "neighbours_A": {"Ir": [2.03, 2.04, 2.1, 2.11, 2.11]}, "next_atom_beyond_those_A": 3.18, "Voronoi_volume_A3": 11.2, "Bader_charge_e": 0.43}, "over_the_lowest_form_eV": {"r²SCAN": 0.41}}, {"form": "E", "B": {"height_A": 1.97, "neighbours_A": {"Ir": [2.1, 2.1, 2.14, 2.14, 2.24, 2.24, 2.34]}, "next_atom_beyond_those_A": 2.9, "Voronoi_volume_A3": 9.3, "Bader_charge_e": 0.31}, "over_the_lowest_form_eV": {"r²SCAN": 0.42}}, {"form": "F", "B": {"height_A": 1.28, "neighbours_A": {"Ir": [2.0, 2.07, 2.08, 2.17, 2.17]}, "next_atom_beyond_those_A": 2.58, "Voronoi_volume_A3": 10.5, "Bader_charge_e": 0.5}, "host_atoms_well_off_their_sites": 1, "over_the_lowest_form_eV": {"r²SCAN": 1.16}}, {"form": "G", "B": {"height_A": 0.49, "neighbours_A": {"Ir": [2.0, 2.1, 2.11, 2.11, 2.26, 2.59, 2.6]}, "next_atom_beyond_those_A": 3.34, "Voronoi_volume_A3": 10.7, "Bader_charge_e": 0.46}, "host_atoms_well_off_their_sites": 2, "over_the_lowest_form_eV": {"r²SCAN": 1.29}}], "lowest_form_over_the_lowest_state_of_B_here_eV": {"r²SCAN": 0.0, "PBEsol": 0.0, "RPBE": 0.0}, "main_hops": [{"hop": 1, "between_forms": ["A", "D"], "atoms_that_move_A": [["B", 1.45]], "B_at_the_top": {"height_A": 0.62, "neighbours_A": {"Ir": [2.0, 2.0, 2.06, 2.2]}, "next_atom_beyond_those_A": 2.56, "Voronoi_volume_A3": 11.0, "Bader_charge_e": 0.51}, "top_over_its_two_ends_eV": {"r²SCAN": [0.59, 0.18]}, "top_over_the_lowest_form_eV": {"r²SCAN": 0.59}}, {"hop": 2, "between_forms": ["A", "B"], "atoms_that_move_A": [["B", 2.79]], "B_at_the_top": {"height_A": 0.71, "neighbours_A": {"Ir": [1.92, 1.94, 1.94]}, "next_atom_beyond_those_A": 2.64, "Voronoi_volume_A3": 12.3, "Bader_charge_e": 1.04}, "top_over_its_two_ends_eV": {"r²SCAN": [2.33, 2.06]}, "top_over_the_lowest_form_eV": {"r²SCAN": 2.33}}, {"hop": 3, "between_forms": ["E", "C"], "atoms_that_move_A": [["B", 2.79]], "B_at_the_top": {"height_A": 0.69, "neighbours_A": {"Ir": [1.89, 1.96, 1.96]}, "next_atom_beyond_those_A": 2.73, "Voronoi_volume_A3": 11.6, "Bader_charge_e": 1.02}, "top_over_its_two_ends_eV": {"r²SCAN": [2.17, 2.29]}, "top_over_the_lowest_form_eV": {"r²SCAN": 2.59}}, {"hop": 4, "between_forms": ["F", "B"], "atoms_that_move_A": [["B", 2.84], ["Ir", 0.99]], "B_at_the_top": {"height_A": 1.28, "neighbours_A": {"Ir": [1.93, 2.0, 2.0]}, "next_atom_beyond_those_A": 2.58, "Voronoi_volume_A3": 12.2, "Bader_charge_e": 0.75}, "top_over_its_two_ends_eV": {"r²SCAN": [1.57, 2.46]}, "top_over_the_lowest_form_eV": {"r²SCAN": 2.73}}, {"hop": 5, "between_forms": ["G", "E"], "atoms_that_move_A": [["B", 3.76], ["Ir", 0.86], ["Ir", 0.85]], "B_at_the_top": {"height_A": 0.84, "neighbours_A": {"Ir": [1.94, 1.95, 1.95]}, "next_atom_beyond_those_A": 2.49, "Voronoi_volume_A3": 10.5, "Bader_charge_e": 0.94}, "top_over_its_two_ends_eV": {"r²SCAN": [1.49, 2.37]}, "top_over_the_lowest_form_eV": {"r²SCAN": 2.78}}], "lowest_route_along_[1-10]": {"hops_in_a_repeat": 2, "repeat_A": {"[1-10]": 2.72, "[22-1]": 0.0}, "highest_hop": 1, "migration_barrier_eV": {"r²SCAN": 0.59, "PBEsol": 0.68, "RPBE": 0.57}}, "lowest_route_along_[22-1]": {"hops_in_a_repeat": 7, "repeat_A": {"[1-10]": 2.72, "[22-1]": 11.54}, "highest_hop": 5, "migration_barrier_eV": {"r²SCAN": 2.78, "PBEsol": 3.08, "RPBE": 2.61}}}], "result": {"in the perfect crystal": {"carried_in_r²SCAN_by": "B as an interstitial", "activation_energy_eV": {"r²SCAN": 2.4, "PBEsol": 2.5, "RPBE": 2.26}}, "along [1-10]": {"carried_in_r²SCAN_by": "B as an interstitial", "activation_energy_eV": {"r²SCAN": 0.59, "PBEsol": 0.68, "RPBE": 0.57}}, "along [22-1]": {"carried_in_r²SCAN_by": "B as an interstitial", "activation_energy_eV": {"r²SCAN": 2.78, "PBEsol": 3.08, "RPBE": 2.61}}, "segregation_energy_eV_negative_if_bound": {"r²SCAN": -1.68, "PBEsol": -1.89, "RPBE": -1.55}, "easiest_top_over_the_lowest_state_in_the_perfect_crystal_eV": {"r²SCAN": -1.09, "PBEsol": -1.22, "RPBE": -0.98}, "easiest_direction_less_the_perfect_crystal_eV": {"r²SCAN": -1.81, "PBEsol": -1.82, "RPBE": -1.69}, "agreement": "The methods agree on the sign. In r²SCAN, PBEsol and RPBE the activation energy is lower along the boundary. They span 0.13 eV, or 7% of the largest.", "with_the_segregation_energy_counted": {"about": "That difference plus the segregation energy is the change in the activation energy of the flux of B, while it's dilute and in equilibrium with the perfect crystal. A strongly bound one soon fills its sites, and then gains less.", "easiest_direction_less_the_perfect_crystal_eV": {"r²SCAN": -3.49, "PBEsol": -3.71, "RPBE": -3.24}, "agreement": "The methods agree on the sign. In r²SCAN, PBEsol and RPBE that flux has a lower activation energy along the boundary. They span 0.47 eV, or 13% of the largest."}, "log10_rates": {"about": "The common logarithm of (kT/h) exp(−E/kT), per second, with that activation energy as E. The prefactor is assumed, and entropies and correlation are left out, so it may be off by a few powers of ten.", "at_100_C": {"easiest direction": {"r²SCAN": 4.9, "PBEsol": 3.7, "RPBE": 5.2, "spread": 1.5}, "perfect crystal": {"r²SCAN": -19.5, "PBEsol": -20.9, "RPBE": -17.6, "spread": 3.3}}, "at_400_C": {"easiest direction": {"r²SCAN": 8.7, "PBEsol": 8.1, "RPBE": 8.9, "spread": 0.8}, "perfect crystal": {"r²SCAN": -4.8, "PBEsol": -5.6, "RPBE": -3.8, "spread": 1.8}}}}, "structures": {"of": "B as an interstitial, at the boundary, relaxed in r²SCAN", "cell_A": [[10.8752, 0.0, 0.0], [5.4376, 11.5349, 0.0], [0.0, 0.0, 23.2829]], "boundary_at_z_A": 11.64, "symbols": "Ir Ir Ir Ir Ir Ir Ir Ir Ir Ir Ir Ir Ir Ir Ir Ir Ir Ir Ir Ir Ir Ir Ir Ir Ir Ir Ir Ir Ir Ir Ir Ir Ir Ir Ir Ir Ir Ir Ir Ir Ir Ir Ir Ir Ir Ir Ir Ir Ir Ir Ir Ir Ir Ir Ir Ir Ir Ir Ir Ir Ir Ir Ir Ir Ir Ir Ir Ir Ir Ir Ir Ir Ir Ir Ir Ir Ir Ir Ir Ir Ir Ir Ir Ir Ir Ir Ir Ir Ir Ir Ir Ir Ir Ir Ir Ir Ir Ir Ir Ir Ir Ir Ir Ir Ir Ir Ir Ir Ir Ir Ir Ir Ir Ir Ir Ir Ir Ir Ir Ir Ir Ir Ir Ir Ir Ir Ir Ir Ir Ir Ir Ir Ir Ir Ir Ir Ir Ir Ir Ir Ir Ir Ir Ir Ir Ir Ir Ir Ir Ir Ir Ir Ir Ir Ir Ir Ir Ir Ir Ir Ir Ir Ir Ir Ir Ir Ir Ir Ir Ir Ir Ir Ir Ir Ir Ir Ir Ir Ir Ir Ir Ir Ir Ir Ir Ir Ir Ir Ir Ir Ir Ir Ir Ir Ir Ir Ir Ir Ir Ir B", "lowest_form_A": [[2.04, 9.46, 0.51], [0.68, 4.57, 0.57], [0.68, 0.23, 0.78], [0.68, 7.23, 1.7], [2.04, 2.5, 1.78], [2.04, 4.4, 21.48], [0.68, 8.8, 21.66], [2.04, 1.82, 22.41], [2.04, 6.69, 22.83], [4.76, 9.46, 0.51], [3.4, 4.57, 0.57], [3.4, 0.23, 0.78], [3.4, 7.23, 1.7], [4.76, 2.5, 1.78], [4.76, 4.4, 21.48], [3.4, 8.8, 21.66], [4.76, 1.82, 22.41], [4.76, 6.69, 22.83], [7.48, 9.46, 0.51], [6.12, 4.57, 0.57], [6.12, 0.23, 0.78], [6.12, 7.23, 1.7], [7.48, 2.5, 1.78], [7.48, 4.4, 21.48], [6.12, 8.8, 21.66], [7.48, 1.82, 22.41], [7.48, 6.69, 22.83], [10.2, 9.46, 0.51], [8.84, 4.57, 0.57], [8.84, 0.23, 0.78], [8.84, 7.23, 1.7], [10.2, 2.5, 1.78], [10.2, 4.4, 21.48], [8.84, 8.8, 21.66], [10.2, 1.82, 22.41], [10.2, 6.69, 22.83], [0.68, 9.68, 2.72], [2.04, 5.18, 2.88], [0.68, 0.71, 3.38], [2.04, 7.75, 3.96], [0.68, 3.26, 4.18], [2.03, 10.37, 4.87], [0.68, 5.82, 5.2], [2.04, 1.36, 5.62], [0.68, 8.43, 6.2], [2.04, 3.88, 6.46], [0.68, 10.95, 7.13], [2.04, 6.51, 7.47], [0.68, 1.96, 7.9], [2.04, 9.03, 8.51], [0.68, 4.58, 8.64], [2.06, 0.06, 9.46], [0.68, 7.11, 9.81], [2.06, 2.74, 10.02], [0.68, 9.68, 10.77], [0.68, 4.86, 11.19], [0.68, 2.17, 12.21], [2.04, 7.0, 12.19], [2.04, 11.32, 12.4], [2.05, 4.33, 13.36], [0.68, 9.05, 13.46], [2.05, 1.85, 14.38], [0.68, 6.37, 14.51], [2.04, 10.84, 15.03], [0.68, 3.78, 15.61], [2.04, 8.28, 15.83], [0.68, 1.16, 16.55], [2.04, 5.7, 16.84], [0.68, 10.18, 17.27], [2.04, 3.1, 17.86], [0.68, 7.64, 18.1], [2.04, 0.57, 18.79], [0.68, 5.02, 19.12], [2.04, 9.58, 19.55], [0.68, 2.49, 20.16], [2.04, 6.95, 20.28], [0.68, 11.44, 21.09], [3.4, 9.68, 2.72], [4.76, 5.18, 2.88], [3.4, 0.71, 3.38], [4.76, 7.76, 3.96], [3.4, 3.26, 4.18], [4.76, 10.37, 4.88], [3.4, 5.82, 5.2], [4.76, 1.35, 5.62], [3.4, 8.43, 6.21], [4.76, 3.87, 6.46], [3.39, 10.96, 7.11], [4.76, 6.5, 7.47], [3.4, 1.93, 7.9], [4.76, 9.04, 8.51], [3.4, 4.57, 8.63], [4.75, 0.06, 9.45], [3.39, 7.1, 9.8], [4.76, 2.72, 10.02], [3.37, 9.63, 10.78], [3.4, 4.85, 11.19], [3.42, 2.15, 12.18], [4.76, 7.05, 12.16], [4.71, 11.31, 12.44], [4.76, 4.32, 13.35], [3.4, 9.06, 13.47], [4.76, 1.84, 14.37], [3.41, 6.38, 14.51], [4.76, 10.83, 15.05], [3.4, 3.78, 15.61], [4.76, 8.28, 15.84], [3.4, 1.17, 16.55], [4.76, 5.7, 16.84], [3.4, 10.18, 17.27], [4.76, 3.1, 17.86], [3.4, 7.64, 18.11], [4.76, 0.57, 18.79], [3.4, 5.02, 19.13], [4.76, 9.58, 19.55], [3.4, 2.49, 20.16], [4.76, 6.96, 20.28], [3.4, 11.44, 21.09], [6.12, 9.69, 2.72], [7.48, 5.18, 2.88], [6.12, 0.71, 3.38], [7.48, 7.76, 3.96], [6.12, 3.26, 4.18], [7.48, 10.37, 4.88], [6.12, 5.82, 5.2], [7.48, 1.35, 5.62], [6.12, 8.44, 6.21], [7.48, 3.87, 6.46], [6.12, 10.96, 7.13], [7.48, 6.5, 7.47], [6.12, 1.92, 7.91], [7.48, 9.04, 8.51], [6.12, 4.56, 8.63], [7.49, 0.06, 9.45], [6.12, 7.07, 9.78], [7.48, 2.72, 10.02], [6.12, 9.53, 10.82], [6.12, 4.85, 11.19], [6.12, 2.08, 12.16], [7.47, 7.05, 12.16], [7.53, 11.31, 12.44], [7.47, 4.32, 13.35], [6.12, 9.01, 13.55], [7.47, 1.84, 14.37], [6.12, 6.37, 14.51], [7.48, 10.83, 15.05], [6.12, 3.78, 15.61], [7.48, 8.28, 15.84], [6.12, 1.16, 16.55], [7.48, 5.7, 16.84], [6.12, 10.18, 17.29], [7.48, 3.1, 17.86], [6.12, 7.65, 18.11], [7.48, 0.57, 18.79], [6.12, 5.02, 19.13], [7.48, 9.58, 19.55], [6.12, 2.49, 20.17], [7.48, 6.96, 20.28], [6.12, 11.44, 21.09], [8.84, 9.68, 2.72], [10.2, 5.18, 2.88], [8.84, 0.71, 3.38], [10.19, 7.75, 3.96], [8.84, 3.26, 4.18], [10.2, 10.37, 4.87], [8.84, 5.82, 5.2], [10.2, 1.36, 5.62], [8.84, 8.43, 6.21], [10.2, 3.88, 6.46], [8.85, 10.96, 7.11], [10.2, 6.51, 7.47], [8.83, 1.93, 7.9], [10.2, 9.03, 8.51], [8.84, 4.57, 8.63], [10.18, 0.06, 9.46], [8.84, 7.1, 9.8], [10.18, 2.74, 10.02], [8.86, 9.63, 10.78], [8.83, 4.86, 11.19], [8.81, 2.15, 12.18], [10.19, 6.99, 12.19], [10.2, 11.32, 12.4], [10.19, 4.33, 13.36], [8.84, 9.06, 13.47], [10.19, 1.85, 14.38], [8.83, 6.38, 14.51], [10.2, 10.84, 15.03], [8.83, 3.78, 15.61], [10.2, 8.28, 15.83], [8.83, 1.17, 16.55], [10.2, 5.7, 16.84], [8.84, 10.18, 17.27], [10.2, 3.1, 17.86], [8.84, 7.64, 18.11], [10.2, 0.57, 18.79], [8.84, 5.02, 19.13], [10.2, 9.58, 19.55], [8.84, 2.49, 20.16], [10.2, 6.95, 20.28], [8.84, 11.44, 21.09], [0.68, 0.53, 10.97]], "top_of_the_easiest_route_A": [[2.04, 9.46, 0.51], [0.68, 4.57, 0.57], [0.68, 0.23, 0.78], [0.68, 7.23, 1.7], [2.04, 2.5, 1.78], [2.04, 4.4, 21.48], [0.68, 8.8, 21.66], [2.04, 1.82, 22.41], [2.04, 6.69, 22.83], [4.76, 9.46, 0.51], [3.4, 4.57, 0.57], [3.4, 0.23, 0.78], [3.4, 7.23, 1.7], [4.76, 2.5, 1.78], [4.76, 4.4, 21.48], [3.4, 8.8, 21.66], [4.76, 1.82, 22.41], [4.76, 6.69, 22.83], [7.48, 9.46, 0.51], [6.12, 4.57, 0.57], [6.12, 0.23, 0.78], [6.12, 7.23, 1.7], [7.48, 2.5, 1.78], [7.48, 4.4, 21.48], [6.12, 8.8, 21.66], [7.48, 1.82, 22.41], [7.48, 6.69, 22.83], [10.2, 9.46, 0.51], [8.84, 4.57, 0.57], [8.84, 0.23, 0.78], [8.84, 7.23, 1.7], [10.2, 2.5, 1.78], [10.2, 4.4, 21.48], [8.84, 8.8, 21.66], [10.2, 1.82, 22.41], [10.2, 6.69, 22.83], [0.69, 9.69, 2.72], [2.04, 5.18, 2.88], [0.68, 0.72, 3.38], [2.04, 7.76, 3.96], [0.68, 3.27, 4.18], [2.05, 10.38, 4.88], [0.68, 5.84, 5.2], [2.04, 1.36, 5.61], [0.69, 8.44, 6.2], [2.04, 3.89, 6.46], [0.69, 10.96, 7.13], [2.04, 6.52, 7.48], [0.67, 1.97, 7.88], [2.05, 9.04, 8.51], [0.68, 4.59, 8.63], [2.06, 0.02, 9.32], [0.68, 7.12, 9.83], [2.05, 2.76, 10.02], [0.69, 9.7, 10.77], [0.67, 4.86, 11.19], [0.63, 2.25, 12.23], [2.04, 6.97, 12.2], [2.05, 11.32, 12.41], [2.04, 4.32, 13.36], [0.69, 9.04, 13.44], [2.04, 1.85, 14.39], [0.68, 6.37, 14.53], [2.04, 10.83, 15.03], [0.67, 3.78, 15.61], [2.04, 8.28, 15.83], [0.67, 1.16, 16.55], [2.04, 5.7, 16.85], [0.68, 10.17, 17.27], [2.04, 3.1, 17.86], [0.68, 7.64, 18.11], [2.03, 0.57, 18.79], [0.68, 5.02, 19.13], [2.04, 9.58, 19.55], [0.68, 2.49, 20.16], [2.04, 6.95, 20.28], [0.68, 11.44, 21.09], [3.4, 9.69, 2.72], [4.76, 5.19, 2.88], [3.4, 0.72, 3.38], [4.76, 7.76, 3.96], [3.4, 3.27, 4.17], [4.76, 10.38, 4.88], [3.4, 5.84, 5.2], [4.76, 1.36, 5.62], [3.4, 8.44, 6.2], [4.76, 3.89, 6.45], [3.41, 10.96, 7.13], [4.76, 6.52, 7.48], [3.41, 1.96, 7.88], [4.76, 9.04, 8.51], [3.41, 4.58, 8.62], [4.76, 0.08, 9.42], [3.4, 7.12, 9.83], [4.76, 2.73, 10.02], [3.41, 9.69, 10.77], [3.4, 4.84, 11.18], [3.41, 2.08, 12.17], [4.76, 6.98, 12.2], [4.76, 11.32, 12.41], [4.75, 4.31, 13.35], [3.4, 9.06, 13.44], [4.75, 1.84, 14.37], [3.4, 6.37, 14.52], [4.76, 10.83, 15.04], [3.4, 3.78, 15.61], [4.76, 8.28, 15.84], [3.4, 1.16, 16.55], [4.75, 5.7, 16.85], [3.4, 10.17, 17.27], [4.76, 3.1, 17.86], [3.39, 7.64, 18.11], [4.76, 0.57, 18.79], [3.4, 5.02, 19.13], [4.75, 9.58, 19.55], [3.4, 2.49, 20.16], [4.75, 6.96, 20.28], [3.4, 11.44, 21.09], [6.12, 9.69, 2.72], [7.48, 5.19, 2.88], [6.12, 0.72, 3.38], [7.48, 7.77, 3.96], [6.12, 3.27, 4.17], [7.48, 10.38, 4.88], [6.12, 5.84, 5.2], [7.48, 1.36, 5.62], [6.12, 8.44, 6.2], [7.48, 3.88, 6.46], [6.12, 10.97, 7.11], [7.48, 6.51, 7.48], [6.12, 1.94, 7.9], [7.49, 9.04, 8.5], [6.12, 4.58, 8.63], [7.49, 0.08, 9.44], [6.12, 7.12, 9.82], [7.47, 2.73, 10.02], [6.13, 9.65, 10.78], [6.11, 4.85, 11.19], [6.1, 2.08, 12.16], [7.47, 7.0, 12.19], [7.52, 11.17, 12.53], [7.47, 4.31, 13.35], [6.11, 9.02, 13.49], [7.47, 1.84, 14.37], [6.11, 6.36, 14.52], [7.47, 10.84, 15.1], [6.11, 3.77, 15.61], [7.47, 8.27, 15.85], [6.12, 1.16, 16.54], [7.47, 5.7, 16.85], [6.11, 10.17, 17.29], [7.47, 3.1, 17.86], [6.11, 7.64, 18.11], [7.47, 0.57, 18.8], [6.12, 5.02, 19.14], [7.48, 9.58, 19.55], [6.11, 2.49, 20.17], [7.47, 6.96, 20.28], [6.12, 11.44, 21.09], [8.84, 9.69, 2.72], [10.2, 5.19, 2.88], [8.84, 0.71, 3.38], [10.2, 7.76, 3.96], [8.84, 3.27, 4.18], [10.22, 10.37, 4.86], [8.84, 5.84, 5.2], [10.2, 1.36, 5.62], [8.84, 8.44, 6.2], [10.2, 3.89, 6.46], [8.87, 10.97, 7.08], [10.2, 6.52, 7.48], [8.83, 1.94, 7.9], [10.2, 9.04, 8.51], [8.84, 4.58, 8.63], [10.2, 0.09, 9.46], [8.84, 7.12, 9.81], [10.17, 2.75, 10.01], [8.86, 9.66, 10.78], [8.82, 4.85, 11.19], [8.81, 2.12, 12.17], [10.19, 6.96, 12.21], [10.21, 11.29, 12.42], [10.16, 4.37, 13.37], [8.85, 8.99, 13.51], [10.18, 1.84, 14.37], [8.82, 6.38, 14.54], [10.2, 10.82, 15.04], [8.82, 3.77, 15.61], [10.2, 8.27, 15.84], [8.82, 1.16, 16.55], [10.19, 5.7, 16.85], [8.84, 10.18, 17.29], [10.19, 3.1, 17.86], [8.83, 7.64, 18.11], [10.19, 0.57, 18.79], [8.83, 5.02, 19.14], [10.2, 9.58, 19.55], [8.83, 2.49, 20.16], [10.19, 6.96, 20.28], [8.84, 11.44, 21.09], [1.46, 0.89, 11.02]]}, "run_times": ["search for forms and paths on the learned potential PET-MAD, 11 runs (108 to 201 atoms): 3 to 656 s each on 8 vCPUs (AMD EPYC, Intel Xeon).", "search for forms and paths on the learned potential PET-MAD (201 atoms): 4,036 s on 16 vCPUs (AMD EPYC).", "force constants on the learned potential PET-MAD, from which DFT's optimiser starts, 6 runs (200 to 201 atoms): 106 to 396 s each on 8 vCPUs (AMD EPYC, Intel Xeon).", "r²SCAN relaxations of forms, paths and saddles in the DFT code, 7 runs (200 to 201 atoms): 20 to 189 s each on one H100.", "r²SCAN single point, with a search for lower electronic states, in the DFT code, 16 runs (109 to 201 atoms): 42 to 88 s each on one H100.", "PBEsol stresses of the perfect crystal, for its lattice, in the DFT code (1 atoms): 5 s on 16 vCPUs (AMD EPYC).", "PBEsol single point, with a search for lower electronic states, in the DFT code, 5 runs (200 to 201 atoms): 29 to 43 s each on one H100.", "RPBE stresses of the perfect crystal, for its lattice, in the DFT code (1 atoms): 5 s on 16 vCPUs (AMD EPYC).", "RPBE single point, with a search for lower electronic states, in the DFT code, 5 runs (200 to 201 atoms): 31 to 48 s each on one H100.", "r²SCAN single point, with a search for lower electronic states, in the DFT code, 2 runs (108 to 200 atoms): 49 to 76 s each on one H200.", "PBEsol single point, with a search for lower electronic states, in the DFT code (200 atoms): 31 s on one H200.", "RPBE single point, with a search for lower electronic states, in the DFT code (200 atoms): 30 s on one H200.", "r²SCAN relaxations of forms, paths and saddles in the DFT code, 4 runs (108 to 109 atoms): 287 to 868 s each on 8 vCPUs (AMD EPYC, Intel Xeon).", "r²SCAN single point, with a search for lower electronic states, in the DFT code (108 atoms): 1,091 s on 16 vCPUs (Intel Xeon).", "PBEsol single point, with a search for lower electronic states, in the DFT code, 4 runs (108 to 109 atoms): 189 to 496 s each on 8 vCPUs (AMD EPYC, Intel Xeon).", "RPBE single point, with a search for lower electronic states, in the DFT code, 4 runs (108 to 109 atoms): 189 to 335 s each on 8 vCPUs (AMD EPYC, Intel Xeon)."]}